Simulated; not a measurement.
{"formula": "Bi3FeO6", "space_group": "Cmc2_1", "property": "Bader charges", "method": {"name": "r²SCAN+U (U = 2.5 eV on Fe), with Bader's analysis of the density", "program": "our DFT code", "known_error": "In our tests on over 100 crystals, our DFT code's and VASP's mean charges of an element differed by 0.01 e in the median, and by about 0.3 e at most, in perchlorates, where our DFT code's match a calculation with all the electrons."}, "notes": ["A Bader charge is not an oxidation state: in a salt it's usually smaller, and in an alloy it also counts how the atoms share the space.", "Our own script averages the atoms' charges, and gives any maximum of the density on a bond between two like atoms of a non-metal or metalloid to those atoms.", "The values leave out spin–orbit coupling.", "The remaining notes are on the crystal's structure and ground state.", "In our tests on oxides, the gap in r²SCAN with a U missed measured ones by 0.5 eV on average, and was about as often too wide as too narrow.", "With spin–orbit coupling a gap in r²SCAN+U is usually too narrow, so it needn't be nearer the real one than the gap without.", "r²SCAN+U can choose the wrong magnetic order, or give one to a crystal that really has none."], "values": {"mean_charges_e": {"Bi": 1.95, "Fe": 1.75, "O": -1.27}, "mean_basin_volumes_Å3": {"Bi": 18.6, "Fe": 10.5, "O": 14.7}}, "structure": {"cell": {"a": 9.512, "b": 11.786, "c": 5.503}, "sites": [["Bi", "4a", 0, 0.1028, 0], ["Bi", "8b", 0.193, 0.3836, -0.0132], ["Fe", "4a", 0, 0.3063, 0.54], ["O", "4a", 0, 0.2744, 0.2079], ["O", "4a", 0, 0.4421, 0.7199], ["O", "8b", 0.1526, 0.034, 0.252], ["O", "8b", 0.1631, 0.2468, 0.7009]], "relaxed_in": "r²SCAN+U (U = 2.5 eV on Fe)", "starting_structure": "a calculated one from the Alexandria database"}, "ground_state": {"method": "r²SCAN+U", "program": "our DFT code", "energy_above_hull_meV_per_atom": 70, "magnetic_order": "antiferromagnetic"}, "run_times": {"this_property": ["Our DFT code, r²SCAN+U single point with Bader charges (20 atoms, 120 k-points, spin-polarised): 77 s on 16 vCPUs (Intel Xeon)."]}}